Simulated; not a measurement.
{"formula": "Ag7Au3In2", "space_group": "Cmmm", "property": "Mössbauer parameters", "of": {"nucleus": "197Au"}, "method": {"name": "r²SCAN", "program": "dft", "known_error": "Those of linear gold(I) were 11 to 38% too small, and those of square-planar gold(III) up to 1.9 mm/s off, most of all where the measured one is near zero."}, "notes": ["Spin–orbit coupling is left out, which can move the gradients at and beside Au and In. In our tests it moved some heavy elements' by next to nothing, and Bi's in Bi₂Se₃ by over half."], "caution": "Some of these results are doubtful; see the notes after them.", "values": {"sites": {"Au1": {"isomer_shift_mm_per_s": null, "quadrupole_splitting_mm_per_s": 0.41, "Vzz_1e21_V_per_m2": 3.83, "asymmetry": 0.27, "Vzz_axis": "along b"}, "Au2": {"isomer_shift_mm_per_s": null, "quadrupole_splitting_mm_per_s": -0.39}}}, "structure": {"cell": {"a": 3.932, "b": 29.319, "c": 4.102}, "sites": [["Ag", "2a", 0, 0, 0], ["Ag", "4i", 0, 0.2869, 0], ["Ag", "4i", 0, 0.4258, 0], ["Ag", "4j", 0, 0.0719, 0.5], ["Au", "2c", 0.5, 0, 0.5], ["Au", "4j", 0, 0.2126, 0.5], ["In", "4j", 0, 0.3562, 0.5]], "relaxed_in": "r²SCAN", "starting_structure": "a calculated one from the Alexandria database"}, "ground_state": {"method": "r²SCAN", "program": "dft", "energy_above_hull_meV_per_atom": 101, "magnetic_order": "none"}, "notes_on_the_results": {"notes": ["The parameters are for atoms at rest. Velocities are for the γ ray of 77.3 keV. The splitting has the sign of eQVzz, for the ground level's tabulated quadrupole moment Q of +547 mb (Stone, IAEA, INDC(NDS)-0833, 2021). A site's number counts its element's sites in the structure's order.", "At Au1 the isomer shift comes out as +1.71 mm/s.", "At Au1, a coarser mesh of k-points changes the quadrupole splitting by 0.06 mm/s.", "At Au2 the isomer shift comes out as +2.34 mm/s.", "At Au2, a coarser mesh of k-points changes the quadrupole splitting by 0.10 mm/s.", "So its gradient, in 10²¹ V/m², isn't given as a value: Vzz = −3.57 along a and η = 0.34.", "By Löwdin's projections in the DFT code, Au1's d orbitals hold 9.80 electrons, and dxy + dx²−y² − (dxz + dyz)/2 − dz² is 0.00, with z along the axis of Vzz; Au2's d orbitals hold 9.74 electrons, and dxy + dx²−y² − (dxz + dyz)/2 − dz² is +0.03, with z along the axis of Vzz. These counts move charge from anions to cations, so they compare only between sites with like neighbours, and to about 0.03 electron. A positive imbalance makes Vzz more positive, but uneven p orbitals, which aren't counted, often outweigh it.", "The isomer shift is against a source in Pt, from the density at the nucleus by a straight line that is fitted to the measured shifts of 12 sites. It misses those by nearly a fifth of their range, so the shift isn't given as a value.", "The remaining notes are on the crystal's structure and ground state.", "The crystal's relaxation began in space group C2/m with 12 atoms in the primitive cell, and ended within 0.03 Å of the higher symmetry of space group Cmmm."]}, "run_times": {"this_property": ["r²SCAN single point with electric field gradients (12 atoms, 960 k-points): 65 s on 16 vCPUs (Intel Xeon).", "r²SCAN single point with electric field gradients on a coarser k-mesh as a check (12 atoms, 480 k-points): 1.7 min on 4 vCPUs (Intel Xeon).", "r²SCAN single point (12 atoms, 480 k-points): 38 s on 16 vCPUs (Intel Xeon).", "Together these used 34 vCPU-minutes."]}}